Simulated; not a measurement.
{"title": "On HfF₄(100), one Hf atom takes 1 DME", "sort": "ligand addition", "process": "A model of a step in thermal atomic layer etching. Materials and reagents are varied systematically, so this pair needn't be a known or workable etch.", "surface": "HfF₄(100). The reacting atom is one of the top Hf atoms, chosen for its low coordination. It starts with 6 F as neighbours, of which 1 F is terminal.", "notation": "Each energy is that of its equation's right side less the left, so it's negative where energy is released. What isn't in square brackets is a gas. DME is 1,2-dimethoxyethane.", "series": [{"series": "On fluorides and fluorinated surfaces, a metal atom takes 1 DME", "what_changes": "the surface", "here": "HfF₄(100)"}, {"series": "On HfF₄(100), one Hf atom takes 1 of a neutral base", "what_changes": "the ligand", "here": "DME"}], "method": {"slab": "The slab was cut from the crystal, at r²SCAN+rVV10's lattice, as a stoichiometric and nonpolar one whose ending the learned potential PET-MAD chose. Both its sides were relaxed in r²SCAN+rVV10 before its lowest atoms were held. For this record DFT relaxed all but the 54 held atoms of the slab's 160 (Hf₃₂F₁₂₈), in a periodic cell of 12.51 by 12.51 Å at 104° (1.52 nm²) that is 32.5 Å high.", "dft": "Plane-wave PAW DFT in our DFT code, with a cutoff of 570 eV (around which the plane waves fade out), the Γ point alone, Gaussian smearing of 0.02 eV and a dipole correction. Each gas is one molecule in a box, at the same cutoff. Structures were converged on r²SCAN+rVV10's own forces, to 0.03 eV/Å unless a doubt says otherwise, by our optimiser, in which a learned potential only chooses the next point. Each energy is then a single point with a search for lower electronic states, magnetic ones included. The values in HSE06-D3(BJ), rev-vdW-DF2, RPBE and ωB97M-V are such single points on r²SCAN+rVV10's structures, and not those methods' own minima or saddles. RPBE has no dispersion term, so can put a state that dispersion binds, as it does a large adsorbed molecule, far too high.", "search": "Each changed surface was searched with the potential PET-MAD-S 1.6, learned from r²SCAN without spin, with D3(BJ) added, in 192 to 480 relaxations from random starts, short hot dynamics, ligands placed anew and hops of anions. Only forms in which every ligand is whole and bonded to the reacting atom, and no other metal atom has moved by over 1.6 Å, were counted. Those counts include a deeper search, from new starts and with more moves of anions, for the surface without its Hf atom and 4 F. The vacancy was also searched without the limit on moves, which gained 0.1 eV at most. Molecules' shapes and spins were searched with the learned potential OrbMol-v2. DFT relaxed the lowest one or few of each, and its own lowest is given. A lower form may exist.", "crystal": "The bulk crystal is HfF₄ in the space group C2/c, relaxed in r²SCAN+rVV10, with a 3×3×4 mesh of k-points."}, "known_errors": ["This sort of step hasn't been checked against measurements on surfaces.", "A search with twice the effort and another seed led DFT to a form of one of the changed surfaces over 0.1 eV lower in 11 of 46 repeated cases (by up to 1.33 eV). Those repeats were made without any deeper search. On halides, slabs with 1.5 to 2.1 times the atoms changed 12 cases' energies by 0.076 eV on average (2.1% of their mean size), and by at most 0.22. VASP, on the same structures and where it found the same total moments, changed 26 cases' energies by 0.035 eV on average (1.3% of their mean size), and by at most 0.18. A finer k-mesh changed 24 cases' energies by 0.007 eV on average (0.2% of their mean size), and by at most 0.08.", "With two or more ligands on the atom, one search alone can miss a far lower form. ", "Molecules and crystals passed our check of the changes between like cases, against measured or tabulated enthalpies, which include the vibrations that these energies lack. r²SCAN+rVV10's mean errors, with their shares of the enthalpies' mean size, were 0.17 eV (5%) for 19 sublimations of halides, 0.10 eV (9%) for 13 gaseous dimers and adducts, 0.31 eV (33%) for 9 gas reactions that each exchange two to four F for Cl (half of it from InF₃ alone) and 0.33 eV (35%) for 4 reactions that form gaseous acetylacetonates. In the first two groups its values mostly lie above the enthalpies. On r²SCAN+rVV10's structures the four shares were 4, 8, 50 and 52% in HSE06-D3(BJ); 11, 10, 39 and 46% in rev-vdW-DF2; 43, 42, 41 and 53% in RPBE; 4, 5, 35 and 24% in ωB97M-V.", "Energies are electronic ones, extrapolated to no smearing, with no zero-point, thermal or entropy terms and no spin–orbit coupling. They hold for this slab and coverage, and the slab's size wasn't varied for this case.", "These are differences between minima. No barrier was calculated, nor any decomposition of the ligands, and each gas is the one written molecule, though some would condense or form larger ones."], "values": [{"quantity": "energy to take up the last ligand", "definition": "[the starting surface] + DME → [the surface with 1 DME on its Hf atom]", "eV": {"r²SCAN+rVV10": -2.08, "HSE06-D3(BJ)": -1.63, "rev-vdW-DF2": -1.56, "RPBE": 0.48, "ωB97M-V": -2.21}, "agreement": "The 4 methods with dispersion agree on the sign, and span 0.65 eV, or 31% of r²SCAN+rVV10's value. RPBE, without dispersion, has the opposite sign to r²SCAN+rVV10."}, {"quantity": "energy for the atom to leave with its ligands", "definition": "[the surface with 1 DME on its Hf atom] → [the surface without its Hf atom and 4 F] + HfF₄(DME)", "eV": {"r²SCAN+rVV10": 4.21, "HSE06-D3(BJ)": 3.61, "rev-vdW-DF2": 3.02, "RPBE": -0.16, "ωB97M-V": 4.37}, "agreement": "The 4 methods with dispersion agree on the sign, and span 1.35 eV, or 32% of r²SCAN+rVV10's value. RPBE, without dispersion, has the opposite sign to r²SCAN+rVV10."}, {"quantity": "energy for the atom to leave as its plain halide", "definition": "[the starting surface] → [the surface without its Hf atom and 4 F] + HfF₄", "eV": {"r²SCAN+rVV10": 3.65, "HSE06-D3(BJ)": 3.23, "rev-vdW-DF2": 2.69, "RPBE": 0.81, "ωB97M-V": 3.69}, "agreement": "The 4 methods with dispersion agree on the sign, and span 1.00 eV, or 27% of r²SCAN+rVV10's value. RPBE, without dispersion, has the same sign as r²SCAN+rVV10."}, {"quantity": "energy of the whole removal from this site", "definition": "[the starting surface] + DME → [the surface without its Hf atom and 4 F] + HfF₄(DME)", "eV": {"r²SCAN+rVV10": 2.13, "HSE06-D3(BJ)": 1.98, "rev-vdW-DF2": 1.46, "RPBE": 0.32, "ωB97M-V": 2.16}, "agreement": "The 4 methods with dispersion agree on the sign, and span 0.70 eV, or 33% of r²SCAN+rVV10's value. RPBE, without dispersion, has the same sign as r²SCAN+rVV10."}, {"quantity": "energy of the whole removal from the bulk crystal", "definition": "[one Hf atom's share of the bulk crystal] + DME → HfF₄(DME)", "eV": {"r²SCAN+rVV10": 1.21, "HSE06-D3(BJ)": 1.13, "rev-vdW-DF2": 0.75, "RPBE": 0.0, "ωB97M-V": 1.25}, "agreement": "The 4 methods with dispersion agree on the sign, and span 0.50 eV, or 41% of r²SCAN+rVV10's value."}], "states": {"about": "All of these are r²SCAN+rVV10's, unless a key names another method. An atom's number is its place in the cell, and a bonded neighbour is any atom within about 1.3 times the sum of the covalent radii. A slab's gap and edges are those of the whole thin slab at its k-points, surface states and underside included, so they aren't the material's own. Where a molecule has no bound empty level, its LUMO is a state of its box. The dipole is the whole cell's, and is positive where its positive end is on top. Numbers differ from state to state. Positions are those of the reacting atom, its ligands and their bonded neighbours, or of the atoms around a vacancy, with the vacuum along +z.", "each": [{"state": "the starting surface", "formula": "Hf₃₂F₁₂₈", "bonded_neighbours_Å": {"Hf30": "F148 1.87, F128 2.01, F134 2.02, F117 2.02, F139 2.04, F109 2.11"}, "bonds_that_tie_it_to_the_surface_Å": {"Hf30": [2.01, 2.02, 2.02, 2.04, 2.11]}, "bader_charges_e": {"Hf30": 2.91}, "gap_eV": {"r²SCAN+rVV10": 6.05, "HSE06-D3(BJ)": 7.61}, "band_edges_from_the_vacuum_eV": {"r²SCAN+rVV10": {"highest_filled": -10.83, "lowest_empty": -4.78}, "HSE06-D3(BJ)": {"highest_filled": -11.99, "lowest_empty": -4.38}}, "dipole_e_Å": 0.0, "positions_Å": "Hf30 4.20 6.51 17.83; F109 5.38 6.00 16.17; F117 4.10 4.52 18.15; F128 5.95 7.34 18.35; F134 3.69 8.34 17.14; F139 2.76 6.08 16.46; F148 3.32 6.80 19.46"}, {"state": "the surface with 1 DME on its Hf atom", "formula": "Hf₃₂C₄H₁₀O₂F₁₂₈", "other_starts_relaxed_by_dft_lie_higher_by_eV": [0.12, 0.35, 0.37], "bonded_neighbours_Å": {"Hf30": "F134 2.04, F128 2.04, F109 2.06, F117 2.07, F139 2.09, F148 2.12, O161 2.21, O165 2.37"}, "bonds_that_tie_it_to_the_surface_Å": {"Hf30": [2.04, 2.04, 2.06, 2.07, 2.09, 2.12]}, "ligands'_bonds_to_metal_atoms_Å": ["DME: O161–Hf30 2.21, O165–Hf30 2.37"], "rise_from_its_starting_place_Å": -0.24, "bader_charges_e": {"Hf30": 2.93, "O161": -1.16, "O165": -1.14, "sum over the ligands": 0.21}, "gap_eV": {"r²SCAN+rVV10": 4.71, "HSE06-D3(BJ)": 6.07}, "band_edges_from_the_vacuum_eV": {"r²SCAN+rVV10": {"highest_filled": -7.79, "lowest_empty": -3.08}, "HSE06-D3(BJ)": {"highest_filled": -8.7, "lowest_empty": -2.63}}, "dipole_e_Å": 1.39, "positions_Å": "Hf30 4.52 6.40 17.59; F109 6.26 5.36 17.19; F117 4.01 4.46 18.12; F128 5.80 7.94 17.97; F134 5.08 6.57 15.64; F139 2.79 5.92 16.53; F148 3.54 8.21 17.08; O161 3.22 6.86 19.31; C162 1.77 6.90 19.41; C163 3.91 7.45 20.44; C164 4.93 6.43 20.85; O165 5.61 6.03 19.66; C166 6.64 5.06 19.97; H167 1.47 6.31 20.27; H168 1.45 7.93 19.49; H169 1.39 6.42 18.51; H170 4.36 8.39 20.11; H171 3.20 7.66 21.23; H172 5.65 6.86 21.56; H173 4.45 5.55 21.30; H174 6.17 4.13 20.30; H175 7.21 4.89 19.07; H176 7.28 5.48 20.74"}, {"state": "DME", "formula": "C₄H₁₀O₂", "bader_charges_e": {"O5": -1.12}}, {"state": "the surface without its Hf atom and 4 F", "formula": "Hf₃₁F₁₂₄", "other_starts_relaxed_by_dft_lie_higher_by_eV": [0.05, 0.13, 0.31], "bonded_neighbours_Å": {"F136": "Hf30 1.91", "F115": "Hf24 1.88", "Hf21": "F126 1.88, F138 1.89, F108 2.01, F109 2.11, F125 2.13, F112 2.14", "Hf24": "F115 1.88, F140 1.89, F141 2.03, F116 2.07, F121 2.11, F130 2.13", "Hf29": "F143 1.86, F129 2.03, F123 2.05, F128 2.06, F127 2.06, F137 2.08", "Hf22": "F52 2.02, F50 2.03, F112 2.04, F53 2.04, F45 2.08, F118 2.08, F111 2.09", "F126": "Hf21 1.88", "Hf25": "F139 1.88, F131 1.91, F122 2.13, F141 2.14, F117 2.15, F114 2.16, F108 2.20"}, "gap_eV": {"r²SCAN+rVV10": 5.8, "HSE06-D3(BJ)": 7.39}, "dipole_e_Å": -0.1, "positions_Å": "Hf21 -1.84 -3.47 17.81; Hf22 -2.16 -6.42 15.01; Hf24 2.93 2.53 17.92; Hf25 -0.41 0.39 17.89; Hf29 2.57 10.26 16.90; F115 2.97 4.06 19.01; F126 -1.27 -4.56 19.22; F136 2.88 6.15 16.21"}, {"state": "HfF₄(DME)", "formula": "HfC₄H₁₀O₂F₄", "bonded_neighbours_Å": {"Hf1": "F3 1.91, F2 1.91, F5 1.95, F4 1.95, O6 2.35, O10 2.35"}, "bader_charges_e": {"Hf1": 2.81, "F2": -0.72, "F3": -0.72, "F4": -0.75, "F5": -0.75, "O6": -1.14, "O10": -1.14}, "homo_lumo_gap_eV": {"r²SCAN+rVV10": 7.4, "HSE06-D3(BJ)": 8.04}, "positions_Å": "Hf1 9.29 8.75 9.90; F2 9.65 9.58 11.58; F3 10.20 7.07 9.87; F4 10.52 9.78 8.80; F5 7.49 8.09 10.26; O6 8.41 8.32 7.77; C7 8.05 6.95 7.52; C8 7.34 9.21 7.47; C9 7.79 10.60 7.83; O10 8.03 10.62 9.25; C11 8.54 11.88 9.69; H12 8.92 6.35 7.78; H13 7.21 6.67 8.16; H14 7.80 6.83 6.47; H15 6.45 8.92 8.05; H16 7.11 9.16 6.40; H17 8.71 10.86 7.31; H18 7.00 11.33 7.59; H19 9.49 12.09 9.19; H20 8.69 11.80 10.76; H21 7.81 12.66 9.46"}, {"state": "HfF₄", "formula": "HfF₄", "bonded_neighbours_Å": {"Hf1": "F5 1.89, F2 1.89, F4 1.89, F3 1.89"}, "bader_charges_e": {"Hf1": 2.78, "F5": -0.69}}]}, "run_times": ["r²SCAN+rVV10 relaxation in our DFT code, with the learned potential PET-MAD choosing the steps, 13 runs (155 to 176 atoms): 59 to 536 s each on 16 vCPUs (AMD EPYC, Intel Xeon).", "r²SCAN+rVV10 single point in our DFT code, with a search for lower electronic states, 13 runs (155 to 176 atoms): 144 to 562 s each on 16 vCPUs (AMD EPYC, AMD EPYC 9755, Intel Xeon).", "search for low forms with the learned potential PET-MAD and D3(BJ), 3 runs (155 to 176 atoms): 2,435 to 5,680 s each on 16 vCPUs (AMD EPYC, Intel Xeon).", "search for low forms with the learned potential PET-MAD and D3(BJ), 3 runs (155 to 160 atoms): 2,916 to 3,122 s each on 32 vCPUs (AMD EPYC).", "rev-vdW-DF2 single point in our DFT code, with a search for lower electronic states, 4 runs (155 to 176 atoms): 68 to 214 s each on 16 vCPUs (AMD EPYC, AMD EPYC 9755).", "RPBE single point in our DFT code, with a search for lower electronic states, 4 runs (155 to 176 atoms): 55 to 162 s each on 16 vCPUs (AMD EPYC, AMD EPYC 9755).", "HSE06-D3(BJ) single point in our DFT code, with a search for lower electronic states, 2 runs (155 to 160 atoms): 26 to 29 s each on one H200.", "ωB97M-V single point in our DFT code, with a search for lower electronic states, 2 runs (155 to 160 atoms): 72 to 75 s each on one H200.", "HSE06-D3(BJ) single point in our DFT code, with a search for lower electronic states, 2 runs (155 to 176 atoms): 26 to 29 s each on one H100.", "ωB97M-V single point in our DFT code, with a search for lower electronic states, 2 runs (155 to 176 atoms): 77 to 85 s each on one H100.", "search for a molecule's low forms with the learned potential OrbMol-v2, 3 runs (5 to 21 atoms): 16 to 78 s each on 8 vCPUs (AMD EPYC, Intel Xeon).", "r²SCAN+rVV10 relaxation of a molecule in our DFT code, with the learned potential OrbMol-v2 choosing the steps, 3 runs (5 to 21 atoms): 21 to 98 s each on 16 vCPUs (AMD EPYC, Intel Xeon).", "r²SCAN+rVV10 single point of a molecule in our DFT code, with a search for lower electronic states, 2 runs (5 to 16 atoms): 47 to 57 s each on 8 vCPUs (AMD EPYC).", "rev-vdW-DF2 single point of a molecule in our DFT code, with a search for lower electronic states, 2 runs (5 to 16 atoms): 22 to 30 s each on 8 vCPUs (AMD EPYC).", "RPBE single point of a molecule in our DFT code, with a search for lower electronic states, 2 runs (5 to 16 atoms): 11 to 15 s each on 8 vCPUs (AMD EPYC).", "HSE06-D3(BJ) single point of a molecule in our DFT code, with a search for lower electronic states, 2 runs (5 to 16 atoms): 11 to 13 s each on one H200.", "ωB97M-V single point of a molecule in our DFT code, with a search for lower electronic states (16 atoms): 20 s on one H200.", "r²SCAN+rVV10 single point of a molecule in our DFT code, with a search for lower electronic states (21 atoms): 96 s on 16 vCPUs (AMD EPYC 9755).", "rev-vdW-DF2 single point of a molecule in our DFT code, with a search for lower electronic states (21 atoms): 66 s on 16 vCPUs (Intel Xeon).", "RPBE single point of a molecule in our DFT code, with a search for lower electronic states (21 atoms): 43 s on 16 vCPUs (Intel Xeon).", "HSE06-D3(BJ) single point of a molecule in our DFT code, with a search for lower electronic states (21 atoms): 12 s on one H100.", "ωB97M-V single point of a molecule in our DFT code, with a search for lower electronic states, 2 runs (5 to 21 atoms): 17 to 32 s each on one H100.", "r²SCAN+rVV10 single point of the bulk crystal in our DFT code, with a search for lower electronic states (30 atoms): 32 s on 16 vCPUs (AMD EPYC).", "rev-vdW-DF2 single point of the bulk crystal in our DFT code, with a search for lower electronic states (30 atoms): 13 s on 16 vCPUs (AMD EPYC).", "RPBE single point of the bulk crystal in our DFT code, with a search for lower electronic states (30 atoms): 12 s on 16 vCPUs (AMD EPYC).", "HSE06-D3(BJ) single point of the bulk crystal in our DFT code, with a search for lower electronic states (30 atoms): 26 s on one H200.", "ωB97M-V single point of the bulk crystal in our DFT code, with a search for lower electronic states (30 atoms): 43 s on one H200."]}